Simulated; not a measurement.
{"material": "amorphous Dy₀.₈Zr₀.₂O₁.₆ on 4H-SiC", "family": "amorphous insulators on GaN and silicon carbide", "design": {"channel": "4H-SiC", "host": "Dy", "guest": "Zr", "share": 0.2, "nitrogen": 0}, "what": "one cell of amorphous Dy₀.₈Zr₀.₂O₁.₆", "formula": "Dy32Zr8O64", "method": "Quenched from the melt with the learned potential PET-MAD, which also gave the vibrations, and relaxed with its cell in r²SCAN (our DFT code). The gap with vibrations is from one snapshot, so its difference from the gap at rest is noisy. A gap is at Γ. It passes over one filled level for every 20 anions, and up to as many empty ones that are spread over fewer than ten atoms. The optical permittivity is from r²SCAN in VASP.", "check_against_measurements": {"summary": "Barriers for holes were compared with 18 photoemission values from three groups, mostly of simple oxides on GaN. A change of insulator within one group's values was 0.63 eV off, against 1.03 eV for predicting no change, but among the metal oxides alone it was hardly better than predicting no change. Barriers for electrons failed the same check (1.6 eV off, no better than no change), and oxynitrides, the interface's own dipole and the other properties are unchecked.", "properties": {"barrier for holes": {"bar": "missed, with an error in a change of 0.63 eV, where 0.5 was allowed and predicting no change gives 1.03", "least_change_taken_as_resolved": "0.65 eV"}}, "failed": {"barrier for electrons": "an error in a change of 1.63 eV, against a bar of 0.50 and 1.60 for predicting no change"}}, "known_limit": "Against 12 measured cases on GaN and SiC, ten of this method's conduction edges were within about 0.8 eV, as often high as low. MgO's was about 3 eV too low, and that of an oxide of Al and Ti 1.5 eV too high. So a change in the barrier for electrons between insulators was no better than predicting none. Where our DFT code holds a lanthanide's 4f shell in the core, it uses pslibrary's PAW files with an added f projector. That projector was set by agreement with VASP, so a repeat in VASP isn't wholly independent.", "caveats": ["The learned potential treated Dy as Y. DFT has Dy with its 4f shell in the core, so the edges leave out any 4f levels.", "By our own rule, a cell is partly crystallised if its cations' strongest Bragg peak is over half a perfect crystal's. Glassy ones have 0.15 to 0.4 of it, and some lie between.", "The hybrid's gaps of these glasses can miss those of real films by about 2 eV either way. Silica's is 9.9 eV against a measured 8.9 (Afanas'ev and Stesmans, 2000), and MgO's barriers on GaN are 2.3 eV for holes and 0.1 for electrons, against a measured 1.2 and 2.8 (Supardan and colleagues, 2019)."], "quench_ps": 14.7, "partly_crystallised": false, "density_g_cm3": 7.771, "optical_permittivity_zz": 4.024, "gap_ev": {"r2scan": 4.093, "hse06": 5.079, "dielectric_dependent_pbe0": 5.803, "dielectric_dependent_pbe0_with_vibrations": 5.806}, "cations": {"Dy": {"anions_around": 6.562, "median_bond_angstrom": 2.293}, "Zr": {"anions_around": 6.0, "median_bond_angstrom": 2.094}}, "largest_force_left_ev_angstrom": 0.044, "structure_from_learned_potential": {"lattice_angstrom": [[11.483, 0.0, 0.0], [0.0, 11.483, 0.0], [0.0, 0.0, 11.483]], "sites_fractional": [["O", 0.6958, 0.4915, 0.5871], ["Dy", 0.1778, 0.2306, 0.0993], ["Dy", 0.5428, 0.4736, 0.4775], ["Dy", 0.7551, 0.7478, 0.1952], ["O", 0.8876, 0.0953, 0.0422], ["O", 0.1175, 0.8984, 0.4875], ["O", 0.3808, 0.8373, 0.4142], ["Dy", 0.4271, 0.1756, 0.6068], ["Dy", 0.9412, 0.09, 0.2212], ["Zr", 0.2194, 0.4567, 0.6156], ["O", 0.2547, 0.2789, 0.6133], ["O", 0.4286, 0.793, 0.155], ["Dy", 0.7359, 0.5506, 0.9539], ["Dy", 0.0359, 0.5969, 0.4467], ["O", 0.5879, 0.6117, 0.8294], ["O", 0.5975, 0.5602, 0.3192], ["O", 0.3744, 0.8225, 0.9258], ["O", 0.1299, 0.4192, 0.7678], ["Dy", 0.3511, 0.7006, 0.5535], ["O", 0.4988, 0.283, 0.7596], ["Dy", 0.2796, 0.9096, 0.0731], ["Dy", 0.4625, 0.9441, 0.809], ["O", 0.5404, 0.6811, 0.5281], ["O", 0.3188, 0.8322, 0.6901], ["O", 0.5906, 0.0561, 0.5675], ["Zr", 0.9361, 0.1698, 0.6505], ["O", 0.8317, 0.9013, 0.8557], ["Zr", 0.9516, 0.5078, 0.781], ["O", 0.086, 0.8743, 0.8041], ["Dy", 0.4689, 0.4679, 0.8077], ["O", 0.7052, 0.3465, 0.3868], ["O", 0.3315, 0.0725, 0.7398], ["Dy", 0.6837, 0.1619, 0.4338], ["O", 0.3655, 0.5836, 0.3967], ["O", 0.8829, 0.6845, 0.0518], ["O", 0.2675, 0.2826, 0.2834], ["O", 0.7127, 0.9113, 0.1192], ["Dy", 0.2153, 0.2299, 0.8102], ["O", 0.0126, 0.8802, 0.0291], ["O", 0.4842, 0.2784, 0.4502], ["O", 0.1537, 0.4207, 0.1231], ["Zr", 0.8285, 0.4006, 0.5012], ["Dy", 0.9116, 0.8997, 0.4499], ["O", 0.4998, 0.2711, 0.1801], ["Zr", 0.2366, 0.9549, 0.3618], ["O", 0.1881, 0.6951, 0.0267], ["Dy", 0.0556, 0.743, 0.1609], ["O", 0.586, 0.8452, 0.7002], ["O", 0.7627, 0.8258, 0.5481], ["Dy", 0.7215, 0.0308, 0.9721], ["O", 0.9827, 0.2667, 0.1776], ["O", 0.5078, 0.0331, 0.0102], ["Dy", 0.5388, 0.9489, 0.185], ["O", 0.6868, 0.2233, 0.9697], ["O", 0.6071, 0.8068, 0.3116], ["O", 0.4114, 0.5559, 0.1703], ["O", 0.0578, 0.64, 0.8369], ["O", 0.7708, 0.2417, 0.5982], ["O", 0.0874, 0.1154, 0.7247], ["Dy", 0.6055, 0.4389, 0.173], ["O", 0.9449, 0.5094, 0.6031], ["O", 0.7849, 0.4286, 0.1054], ["O", 0.905, 0.4852, 0.3678], ["O", 0.6324, 0.6386, 0.0914], ["O", 0.3285, 0.5721, 0.8733], ["Dy", 0.4929, 0.2322, 0.992], ["Dy", 0.6779, 0.6734, 0.6689], ["Dy", 0.8799, 0.2858, 0.9829], ["Dy", 0.7393, 0.9623, 0.695], ["O", 0.9806, 0.2736, 0.514], ["O", 0.9729, 0.4673, 0.9653], ["Dy", 0.4539, 0.6592, 0.011], ["Zr", 0.4713, 0.6826, 0.2938], ["O", 0.0651, 0.2362, 0.9364], ["Dy", 0.2268, 0.7361, 0.8324], ["O", 0.8572, 0.1496, 0.8079], ["Dy", 0.1661, 0.4999, 0.9577], ["O", 0.1605, 0.4362, 0.4488], ["O", 0.3453, 0.0367, 0.2216], ["O", 0.3901, 0.5005, 0.6262], ["Dy", 0.0214, 0.0394, 0.9115], ["Zr", 0.4186, 0.1832, 0.3093], ["O", 0.6238, 0.0611, 0.8053], ["Dy", 0.9623, 0.4542, 0.1847], ["O", 0.8333, 0.6461, 0.8056], ["O", 0.8254, 0.0471, 0.362], ["O", 0.5513, 0.4314, 0.9804], ["O", 0.9198, 0.7652, 0.3122], ["O", 0.3076, 0.0986, 0.4583], ["O", 0.5544, 0.0661, 0.332], ["Dy", 0.1803, 0.9597, 0.6607], ["O", 0.1055, 0.0834, 0.3185], ["O", 0.309, 0.3, 0.9609], ["O", 0.098, 0.5893, 0.2689], ["Dy", 0.1565, 0.2369, 0.4368], ["Dy", 0.2587, 0.4803, 0.2706], ["Dy", 0.6872, 0.2499, 0.7757], ["O", 0.8094, 0.3998, 0.8231], ["O", 0.1756, 0.6281, 0.5915], ["O", 0.1816, 0.8605, 0.2298], ["Zr", 0.9437, 0.7727, 0.9028], ["O", 0.9047, 0.0136, 0.6021], ["O", 0.1971, 0.0609, 0.9963], ["Dy", 0.572, 0.8758, 0.4874]]}, "structure_after_r2scan": {"lattice_angstrom": [[11.228, 0.352, -0.199], [0.352, 11.481, 0.193], [-0.199, 0.193, 11.544]], "sites_fractional": [["O", 0.6876, 0.4921, 0.5779], ["Dy", 0.1754, 0.2248, 0.109], ["Dy", 0.5214, 0.4732, 0.487], ["Dy", 0.7602, 0.7303, 0.2123], ["O", 0.9066, 0.0705, 0.0386], ["O", 0.1157, 0.9279, 0.4725], ["O", 0.3731, 0.8482, 0.4127], ["Dy", 0.434, 0.1791, 0.6143], ["Dy", 0.9607, 0.0771, 0.2182], ["Zr", 0.2028, 0.4653, 0.616], ["O", 0.2558, 0.2875, 0.6152], ["O", 0.4255, 0.7956, 0.1685], ["Dy", 0.7147, 0.5391, 0.9528], ["Dy", 0.0154, 0.6021, 0.4355], ["O", 0.5842, 0.6012, 0.81], ["O", 0.6099, 0.5564, 0.3397], ["O", 0.3624, 0.8219, 0.9358], ["O", 0.1273, 0.4184, 0.7716], ["Dy", 0.3344, 0.7076, 0.5512], ["O", 0.4926, 0.2863, 0.7666], ["Dy", 0.2834, 0.9269, 0.0717], ["Dy", 0.4642, 0.935, 0.8173], ["O", 0.5293, 0.6877, 0.522], ["O", 0.32, 0.8297, 0.6942], ["O", 0.6006, 0.06, 0.5751], ["Zr", 0.9272, 0.1771, 0.6399], ["O", 0.8394, 0.8967, 0.8684], ["Zr", 0.946, 0.4978, 0.7846], ["O", 0.0802, 0.8919, 0.7578], ["Dy", 0.4576, 0.4744, 0.809], ["O", 0.7113, 0.3301, 0.3678], ["O", 0.3402, 0.0707, 0.7383], ["Dy", 0.7045, 0.1497, 0.4402], ["O", 0.3573, 0.5929, 0.3965], ["O", 0.9036, 0.6881, 0.0739], ["O", 0.2789, 0.2961, 0.2912], ["O", 0.7186, 0.8963, 0.1268], ["Dy", 0.2161, 0.224, 0.8175], ["O", 0.0812, 0.8362, 0.9824], ["O", 0.49, 0.2799, 0.4548], ["O", 0.1477, 0.4086, 0.1273], ["Zr", 0.8175, 0.407, 0.485], ["Dy", 0.9135, 0.8972, 0.4555], ["O", 0.5138, 0.264, 0.1857], ["Zr", 0.2378, 0.9754, 0.3526], ["O", 0.2248, 0.6374, 0.0844], ["Dy", 0.0742, 0.7427, 0.1635], ["O", 0.5866, 0.8451, 0.6977], ["O", 0.7672, 0.8226, 0.554], ["Dy", 0.7259, 0.0197, 0.979], ["O", 0.9774, 0.2603, 0.164], ["O", 0.5074, 0.0308, 0.0164], ["Dy", 0.5444, 0.9462, 0.1936], ["O", 0.6911, 0.2138, 0.9701], ["O", 0.6151, 0.804, 0.3233], ["O", 0.435, 0.5428, 0.1926], ["O", 0.0598, 0.6361, 0.8421], ["O", 0.7609, 0.2614, 0.5989], ["O", 0.088, 0.1257, 0.7121], ["Dy", 0.6167, 0.432, 0.1963], ["O", 0.9408, 0.5022, 0.603], ["O", 0.7819, 0.4198, 0.1006], ["O", 0.8792, 0.5028, 0.3508], ["O", 0.6353, 0.6366, 0.0961], ["O", 0.3187, 0.5826, 0.8766], ["Dy", 0.496, 0.2373, 0.9992], ["Dy", 0.6771, 0.6688, 0.6604], ["Dy", 0.881, 0.2765, 0.9882], ["Dy", 0.7418, 0.9582, 0.6991], ["O", 0.9696, 0.2748, 0.4973], ["O", 0.9688, 0.468, 0.9671], ["Dy", 0.4286, 0.6496, 0.0335], ["Zr", 0.4802, 0.6838, 0.3103], ["O", 0.0603, 0.2342, 0.9305], ["Dy", 0.2108, 0.7551, 0.8345], ["O", 0.8567, 0.1315, 0.797], ["Dy", 0.1729, 0.4878, 0.9598], ["O", 0.1532, 0.443, 0.4486], ["O", 0.3467, 0.0524, 0.2162], ["O", 0.3763, 0.5109, 0.626], ["Dy", 0.0246, 0.0283, 0.8899], ["Zr", 0.4285, 0.1896, 0.3153], ["O", 0.6212, 0.053, 0.8115], ["Dy", 0.9601, 0.4563, 0.1738], ["O", 0.8261, 0.6418, 0.813], ["O", 0.8346, 0.0369, 0.3433], ["O", 0.5455, 0.4357, 0.985], ["O", 0.933, 0.7638, 0.3237], ["O", 0.3126, 0.0998, 0.4646], ["O", 0.5605, 0.0533, 0.3477], ["Dy", 0.1947, 0.9763, 0.6426], ["O", 0.1254, 0.1222, 0.3022], ["O", 0.3038, 0.3091, 0.9665], ["O", 0.0853, 0.5835, 0.2666], ["Dy", 0.1609, 0.2519, 0.439], ["Dy", 0.2605, 0.4931, 0.2574], ["Dy", 0.6861, 0.2447, 0.7775], ["O", 0.8075, 0.3916, 0.8232], ["O", 0.1563, 0.6389, 0.5777], ["O", 0.1475, 0.9078, 0.2133], ["Zr", 0.9356, 0.7496, 0.9126], ["O", 0.8659, 0.0406, 0.5729], ["O", 0.2091, 0.0679, 0.9672], ["Dy", 0.5646, 0.8855, 0.4909]]}, "run_times": ["r²SCAN and HSE06 on the channel's crystal in our DFT code (8 atoms): 8 s on 16 vCPUs (Intel Xeon).", "melt, quench and vibrations of the glass with PET-MAD, 6 runs (104 atoms): 1,072 to 2,290 s each on 4 vCPUs (AMD EPYC, Intel Xeon).", "r²SCAN relaxation of the glass in our DFT code, 6 runs (104 atoms): 164 to 837 s each on 16 vCPUs (Intel Xeon).", "levels of the glass in our DFT code, once with HSE06 and twice with dielectric-dependent PBE0, 6 runs (104 atoms): 377 to 529 s each on 16 vCPUs (Intel Xeon).", "melt and quench of the insulator on the channel with PET-MAD, 10 runs (271 atoms): 1,021 to 1,527 s each on 16 vCPUs (AMD EPYC, Intel Xeon).", "r²SCAN relaxation of the stack in our DFT code, 10 runs (367 atoms): 317 to 722 s each on 16 vCPUs (Intel Xeon)."]}